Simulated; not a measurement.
{"formula": "CoTaO4", "space_group": "C2/m", "property": "band gap", "method": {"name": "HSE06, without phonons or spin–orbit coupling, but for the values that name the coupling", "program": "dft", "known_error": "In our tests on eight compounds of Cr, Fe, Co or Ni without moments, HSE06's gap was always wider than the measured one, by 0.5 to 2.3 eV, about as much as it lay above plain r²SCAN's."}, "notes": ["If this gap lies between the filled and the empty d levels of Co, HSE06 may overstate it, since in pyrite it sets such levels over 1 eV farther apart than GW does (Zhang and Jiang, 2021, Front. Chem. 9, 747972).", "HSE06's band edges were sought on its k-mesh, at points where the ground state's bands lie at or near their edges, and where its own levels pointed to a narrower gap. So a place that symmetry doesn't fix is usually taken from those bands, and is only rough.", "Coordinates of k are in the reciprocal axes of the conventional cell."], "values": {"band_gap_eV": 3.4, "gap_type": "indirect, but nearly direct", "valence_top_at": "near k = (0.02, 0, 0.29)", "conduction_bottom_at": "zone-boundary point k = (0, 0, 0.5)", "least_direct_gap_eV": 3.41, "least_direct_gap_at": "zone-boundary point k = (0, 0, 0.5)", "band_gap_with_spin_orbit_eV": 3.4}, "structure": {"cell": {"a": 12.061, "b": 3.813, "c": 6.433, "beta": 107.75}, "sites": [["Co", "4i", 0.205, 0, 0.3272], ["Ta", "4i", 0.1059, 0, 0.7337], ["O", "4i", 0.0575, 0, 0.3659], ["O", "4i", 0.1437, 0, 0.0259], ["O", "4i", 0.2638, 0, 0.641], ["O", "4i", 0.3593, 0, 0.3015]], "relaxed_in": "r²SCAN+U (U = 2.3 eV on Co)", "starting_structure": "a calculated one from the Alexandria database"}, "ground_state": {"method": "r²SCAN+U", "program": "dft", "energy_above_hull_meV_per_atom": 66, "band_gap_eV": 2.15, "band_gap_with_spin_orbit_eV": 2.15, "magnetic_order": "none"}, "notes_on_the_results": {"notes": ["At their nearest, the two edges' k-points lie 0.22 Å⁻¹ apart.", "Spin–orbit coupling doesn't change the gap in r²SCAN on this structure, and so is taken not to change HSE06's."]}, "run_times": {"this_property": ["HSE06 single point with band energies (12 atoms, 72 k-points, bands at 6 k-points): 16 s on 16 vCPUs (AMD EPYC).", "r²SCAN single point, 2 runs (12 atoms): 12 s (72 k-points) and 39 s (270 k-points) on 4 vCPUs (Intel Xeon).", "r²SCAN single point with band energies (12 atoms, 72 k-points, bands at 142 k-points): 8 s on 16 vCPUs (AMD EPYC).", "r²SCAN single point with band energies, 2 runs (12 atoms, 72 k-points): 7 s (bands at 22 k-points) and 21 s (bands at 29 k-points) on 4 vCPUs.", "r²SCAN+SOC single point with band energies (12 atoms, 72 k-points, with a search for the band edges over many further k-points): 18 s on 16 vCPUs (Intel Xeon).", "Together these used 16 vCPU-minutes.", "Of these, the runs added for a hybrid functional (methods run: HSE06) used 4.3 vCPU-minutes.", "Of these, the runs added for a study of the band edges with spin–orbit coupling (methods run: r²SCAN, r²SCAN+SOC) used 12 vCPU-minutes.", "A calculation may also rest on runs that weren't added for it."]}}